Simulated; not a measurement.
{"formula": "Si2ON2", "space_group": "Cmc2_1", "property": "a dopant's or impurity's charge states, levels and formation energy", "of": {"defect": "interstitial Pd"}, "series": ["Guests between the atoms in Si2ON2 (Cmc2_1)", "Pd between the atoms in different crystals"], "results": {"r²SCAN": {"method": {"name": "r²SCAN supercell at one k-point, searched from several starting structures in PBEsol, corrected for its size, and set against HSE06's band edges, with the energies of the states that are stable or nearly so from a larger supercell of 160 atoms", "program": "VASP 6.6.1 for the supercells and the alignment of the band edges, and our DFT code for the host's permittivities, gap in HSE06 and competing phases, with our own scripts for the search, the relaxations and the size correction", "known_error": "As it's run here, against 10 measured levels of interstitials (all in Si or Ge), this method was 0.08 eV off on average, or 7% of the gap (18% at worst), where guessing mid-gap is 27% off. Any that it didn't find in the gap (2) count as at its edge. That passed our mark. As it's run here, against 33 measured levels of 4d and 5d metals on a site (21 in Si or Ge), this method was 0.18 eV off on average, or 14% of the gap (35% at worst), and mostly too high, where guessing mid-gap is 26% off. Any that it didn't find in the gap (5) count as at its edge. That passed our mark. The tests of the method as it's run here weren't blind: the calculation, and our rules for which values count, were refined after results on those cases had been seen, though nothing was fitted to them. Formation energies were checked only for 8 interstitial 3d metals in Si, and were 0.43 eV (16%) from measured ones on average, and mostly too low.", "formation_energies": "They are VASP's, all lowered by 0.07 eV, which is our DFT code's difference from it on single points at a charge of 0, each with its own elements. That is because VASP's PAW files here are lighter."}, "values": {"host_band_gap_in_HSE06_eV": 6.62, "stable_charges": [2, 1, 0, -2], "transition_levels": [{"charges": "+2/+1", "above_valence_band_eV": 0.68, "below_conduction_band_eV": 5.93}, {"charges": "+1/0", "above_valence_band_eV": 2.55, "below_conduction_band_eV": 4.07}, {"charges": "0/-2", "above_valence_band_eV": 5.27, "below_conduction_band_eV": 1.35}], "formation_energy_with_fermi_level_at_valence_band_top_eV": {"+2": -0.03, "+1": 0.66, "0": 3.2, "-1": 8.7, "-2": 13.74, "-3": 21.03, "-4": 27.33}, "formation_energy_with_fermi_level_in_mid_gap_eV": 3.2, "growth_for_these_energies": {"favours_the_defect": "most", "chemical_potentials_from_elements_at_0_K_eV": {"Pd": -0.25}, "in_equilibrium_with": ["N₂ gas at 1000 K and 1 bar", "solid Pd₃Si from the Materials Project", "solid SiO₂ from the Materials Project"]}, "unpaired_electrons": {"+2": null, "+1": 1, "0": 0, "-2": 0}, "further_charges_may_be_stable": true}, "bader_charges": {"method": "Bader's partition of r²SCAN's density in our DFT code, on VASP's structures and spins, in units of e. They are usually much smaller than formal charges.", "by_the_cell's_charge": {"+2": {"guest": 0.74, "nearest_neighbours": [{"element": "O", "count": 1, "mean_charge": -1.58, "in_the_perfect_crystal": -1.7}, {"element": "N", "count": 3, "mean_charge": -2.18, "in_the_perfect_crystal": -2.41}]}, "+1": {"guest": 0.5, "nearest_neighbours": [{"element": "Si", "count": 1, "mean_charge": 3.25, "in_the_perfect_crystal": 3.26}, {"element": "O", "count": 2, "mean_charge": -1.67, "in_the_perfect_crystal": -1.7}, {"element": "N", "count": 3, "mean_charge": -2.32, "in_the_perfect_crystal": -2.41}]}, "0": {"guest": 0.02, "nearest_neighbours": [{"element": "Si", "count": 2, "mean_charge": 3.25, "in_the_perfect_crystal": 3.26}, {"element": "O", "count": 3, "mean_charge": -1.7, "in_the_perfect_crystal": -1.7}, {"element": "N", "count": 5, "mean_charge": -2.41, "in_the_perfect_crystal": -2.41}]}, "−2": {"guest": -0.94, "nearest_neighbours": [{"element": "Si", "count": 2, "mean_charge": 2.9, "in_the_perfect_crystal": 3.26}, {"element": "O", "count": 1, "mean_charge": -1.69, "in_the_perfect_crystal": -1.7}]}}}, "second_code": {"method": "Our DFT code repeated the stable states in r²SCAN as single points on VASP's structures and spins, with its own PAW files and its own energies of the elements. It then searched each for a lower electronic state, with the spin free and the atoms held. The structures, the band edges, any change in a larger supercell and any hydrogen-like estimate are taken from the first calculation, so those aren't checked.", "levels_above_valence_band": {"(+2/+1)": {"VASP_eV": 0.68, "dft_eV": 0.69, "difference_as_percent_of_the_gap": 0.1}, "(+1/0)": {"VASP_eV": 2.55, "dft_eV": 2.56, "difference_as_percent_of_the_gap": 0.2}, "(0/−2)": {"VASP_eV": 5.27, "dft_eV": 5.28, "difference_as_percent_of_the_gap": 0.2}}, "formation_energy_from_the_elements_in_mid_gap": {"VASP_eV": 3.02, "dft_eV": 2.95, "difference_as_percent": -2.3}, "search_by_charge": {"+2": "It found no state more than 0.05 eV lower.", "+1": "It found no state more than 0.05 eV lower.", "0": "It found no state more than 0.05 eV lower.", "−2": "It found no state more than 0.05 eV lower."}}, "g0w0": {"method": "Our DFT code ran G₀W₀ from r²SCAN, without spin–orbit coupling, on the host's own cell, with a k-mesh of 3×3×3, and on the defect's closed shells, with the supercell's 80 sites and one k-point. A closed shell's quasiparticle gives the level with the atoms held, and our own code corrects that for the cell's size, taking its charge as a point. VASP's energy of the relaxation that follows is added where an electron leaves, and subtracted where one arrives. A level that takes several electrons at once is the mean of its steps. These levels weren't converged in the cell's size or checked against measurements, and a d or f level can depend strongly on the functional from which G₀W₀ starts.", "host's_gap_eV": 7.62, "levels": {"(+2/+1)": {"r²SCAN's_level_as_percent_of_HSE06's_gap": 10, "G₀W₀'s_level_above_its_valence_band_eV": 0.94, "as_percent_of_its_gap": 12, "steps": [{"from_charge": 2, "to_charge": 1, "G₀W₀'s_level_with_the_atoms_held_eV": 1.95, "r²SCAN's_relaxation_energy_eV": 1.04, "change_in_a_larger_supercell_eV": 0.02}]}, "(+1/0)": {"r²SCAN's_level_as_percent_of_HSE06's_gap": 38, "G₀W₀'s_level_above_its_valence_band_eV": 3.34, "as_percent_of_its_gap": 44, "steps": [{"from_charge": 0, "to_charge": 1, "G₀W₀'s_level_with_the_atoms_held_eV": 2.49, "r²SCAN's_relaxation_energy_eV": 0.86, "change_in_a_larger_supercell_eV": -0.01}]}, "(0/−2)": {"r²SCAN's_level_as_percent_of_HSE06's_gap": 80, "G₀W₀'s_level_above_its_valence_band_eV": 5.9, "as_percent_of_its_gap": 77, "steps": [{"from_charge": 0, "to_charge": -1, "G₀W₀'s_level_with_the_atoms_held_eV": 7.41, "r²SCAN's_relaxation_energy_eV": 1.25, "change_in_a_larger_supercell_eV": 0.04}, {"from_charge": -2, "to_charge": -1, "G₀W₀'s_level_with_the_atoms_held_eV": 4.63, "change_in_a_larger_supercell_eV": 0.07}]}}}}, "HSE06": {"method": {"name": "HSE06 supercell at one k-point, with the atoms relaxed from where r²SCAN left them after a search in PBEsol, and also from where the other hybrid did, and corrected for its size, with r²SCAN's changes of energy in a larger supercell of 160 atoms", "program": "Our DFT code, after the semilocal runs in VASP 6.6.1, with our own scripts for the search, the relaxations and the size correction", "known_error": "As it's run here, against 9 measured levels of interstitials (all in Si or Ge), this method was 0.13 eV off on average, or 12% of the gap (28% at worst), where guessing mid-gap is 26% off. Any that it didn't find in the gap (2) count as at its edge. That missed our pass mark, since it lacked over a fifth of the levels. It gave no value for 1 more. As it's run here, against 33 measured levels of 4d and 5d metals on a site (21 in Si or Ge), this method was 0.12 eV off on average, or 10% of the gap (32% at worst), and mostly too high, where guessing mid-gap is 26% off. Any that it didn't find in the gap (6) count as at its edge. That passed our mark. The tests of the method as it's run here weren't blind: the calculation, and our rules for which values count, were refined after results on those cases had been seen, though nothing was fitted to them."}, "values": {"host_band_gap_eV": 6.6, "stable_charges": [2, 1, 0, -2], "transition_levels": [{"charges": "+2/+1", "above_valence_band_eV": 0.45, "below_conduction_band_eV": 6.14}, {"charges": "+1/0", "above_valence_band_eV": 2.5, "below_conduction_band_eV": 4.1}, {"charges": "0/-2", "above_valence_band_eV": 5.31, "below_conduction_band_eV": 1.28}], "capture_of_a_carrier": {"charge_before": 1, "captures": "electron", "zero_phonon_line_eV": 4.1, "relaxation_energy_eV": 1.16, "mean_phonon_energy_meV": 68, "huang_rhys_factor": null, "classical_barrier_to_nonradiative_capture_eV": 1.88, "emission_peak_if_radiative_eV": 2.95, "emission_width_at_300_K_eV": 0.71}, "further_charges_may_be_stable": true}}, "DD-RSH-CAM": {"method": {"name": "DD-RSH-CAM supercell at one k-point, with the atoms relaxed from where r²SCAN left them after a search in PBEsol, and corrected for its size, with r²SCAN's changes of energy in a larger supercell of 160 atoms", "program": "Our DFT code, after the semilocal runs in VASP 6.6.1, with our own scripts for the search, the relaxations and the size correction", "known_error": "As it's run here, against 9 measured levels of interstitials (all in Si or Ge), this method was 0.23 eV off on average, or 20% of the gap (54% at worst), and mostly too high, where guessing mid-gap is 26% off. Any that it didn't find in the gap (2) count as at its edge. That missed our pass mark, since it lacked over a fifth of the levels. It gave no value for 1 more. As it's run here, against 31 measured levels of 4d and 5d metals on a site (21 in Si or Ge), this method was 0.17 eV off on average, or 13% of the gap (32% at worst), and mostly too high, where guessing mid-gap is 25% off. Any that it didn't find in the gap (6) count as at its edge. That passed our mark. It gave no value for 2 more. The tests of the method as it's run here weren't blind: the calculation, and our rules for which values count, were refined after results on those cases had been seen, though nothing was fitted to them."}, "values": {"host_band_gap_eV": 8.13, "stable_charges": [2, 1, 0, -2, -4], "further_charges_may_be_stable": true, "transition_levels": [{"charges": "+2/+1", "above_valence_band_eV": 0.98, "below_conduction_band_eV": 7.15}, {"charges": "+1/0", "above_valence_band_eV": 3.76, "below_conduction_band_eV": 4.37}, {"charges": "0/-2", "above_valence_band_eV": 6.63, "below_conduction_band_eV": 1.5}, {"charges": "-2/-4", "above_valence_band_eV": 7.91, "below_conduction_band_eV": 0.22}], "capture_of_a_carrier": {"charge_before": 1, "captures": "electron", "zero_phonon_line_eV": 4.37, "relaxation_energy_eV": 1.11, "mean_phonon_energy_meV": 73, "huang_rhys_factor": null, "classical_barrier_to_nonradiative_capture_eV": 2.41, "emission_peak_if_radiative_eV": 3.26, "emission_width_at_300_K_eV": 0.71}}}}, "formation_energy_from_the_elements_in_mid_gap": {"about": "The guest comes from its element at 0 K, and any atom that it replaces returns to its own, so no compound limits their chemical potentials. The Fermi level is in the middle of HSE06's gap, and each method has its own lowest charge there. The elements have r²SCAN's structures and magnetic orders in each method, but for weak moments and moves worth under 0.05 eV, and any change that r²SCAN found in a larger supercell is added in each. Unless it's noted otherwise, the r²SCAN and rev-vdW-DF2 values are VASP's, shifted by our DFT code's difference from it on single points in r²SCAN. The HSE06 value comes from the same code and supercells as its levels, with no dispersion forces. The rev-vdW-DF2 value comes from single points in VASP on r²SCAN's structures and spins, at each charge within 0.5 eV of the lowest in r²SCAN. HSE06's and rev-vdW-DF2's formation energies haven't been checked against measurements. HSE06's value rests on elemental Pd, and a hybrid is poorly suited to a metal with partly filled d bands.", "r²SCAN": {"program": "VASP, shifted towards our DFT code", "charge": 0, "energy_eV": 2.95}, "HSE06": {"program": "our DFT code", "charge": 0, "energy_eV": 2.59, "by_charge_with_fermi_level_at_valence_band_top_eV": {"+2": -0.35, "+1": 0.1, "0": 2.59, "−2": 13.22}}, "rev-vdW-DF2": {"program": "VASP, shifted towards our DFT code", "charge": 0, "energy_eV": 2.77}, "agreement": {"on_the_sign": "they agree", "spread_eV": 0.36, "spread_as_percent_of_the_mean_size": 13}}, "explaining_quantities": {"about": "These are for the first supercell, and the charges that came out stable, except those whose energy is only an estimate. Each functional relaxes from the last one's structure, and stops once it's predicted to gain under 8 meV more (16 in r²SCAN, after its first step), so distances may be a few hundredths of an Å off its own minimum, or still the last one's. One k-point can split bonds that should be equal, by as much as 6% for a soft centre in a narrow gap, and so a splitting of that size doesn't show a real distortion. A guest's move off its site may be false too. Orbitals are Kohn–Sham ones at the supercell's one k-point, which misses the band edges, and count from that functional's own valence-band top with no correction for the cell's charge, so they aren't transition levels. The nearest atoms needn't all be bonded.", "host_band_edges_on_r²SCAN's_structure_with_the_mean_potentials_aligned": {"r²SCAN": {"valence_band_top_eV": 0.0, "conduction_band_bottom_eV": 5.63}, "HSE06": {"valence_band_top_eV": -0.72, "conduction_band_bottom_eV": 5.9}}, "host_static_permittivity_in_r²SCAN_principal_values": [5.4, 6.1, 6.5], "r²SCAN": {"moments_and_shares": "within VASP's atomic spheres", "by_charge": {"+2": {"is_settled": false, "nearest_atoms_Å": {"N": [2.12, 2.14, 2.51], "O": [2.15, 2.63], "Si": [2.64]}, "largest_move_of_a_host_atom_Å": 0.32, "the_cell's_moment_μB": 0, "highest_filled_orbital": {"eV": -0.2, "percent_on_the_guest": 4}, "lowest_empty_orbital": {"eV": 1.02, "percent_on_the_guest": 63}}, "+1": {"nearest_atoms_Å": {"O": [2.28, 2.68, 2.83], "N": [2.28, 2.41, 2.5], "Si": [2.68, 2.82]}, "largest_move_of_a_host_atom_Å": 0.21, "the_cell's_moment_μB": 1, "moment_on_the_guest_μB": 0.75, "highest_filled_orbital": {"eV": 0.8, "percent_on_the_guest": 88}, "lowest_empty_orbital": {"eV": 2.2, "percent_on_the_guest": 80}}, "0": {"nearest_atoms_Å": {"O": [2.46, 2.51, 2.9], "N": [2.46, 2.46, 3.03, 3.04, 3.05, 3.05], "Si": [2.85, 2.86]}, "largest_move_of_a_host_atom_Å": 0.22, "the_cell's_moment_μB": 0, "highest_filled_orbital": {"eV": 2.36, "percent_on_the_guest": 89}, "lowest_empty_orbital": {"eV": 5.39, "percent_on_the_guest": 48}}}}, "HSE06": {"moments_and_shares": "Hirshfeld's and Voronoi's, in our DFT code", "by_charge": {"+2": {"nearest_atoms_Å": {"N": [2.07, 2.11, 2.53], "O": [2.14]}, "largest_move_of_a_host_atom_Å": 0.32, "the_cell's_moment_μB": 0, "highest_filled_orbital": {"eV": -0.23, "percent_on_the_guest": 0}, "lowest_empty_orbital": {"eV": 2.27, "percent_on_the_guest": 54}}, "+1": {"nearest_atoms_Å": {"N": [2.27, 2.42, 2.51], "O": [2.28, 2.66, 2.83], "Si": [2.68, 2.82]}, "largest_move_of_a_host_atom_Å": 0.2, "the_cell's_moment_μB": 1, "moment_on_the_guest_μB": 0.76, "highest_filled_orbital": {"eV": 0.36, "percent_on_the_guest": 73}, "lowest_empty_orbital": {"eV": 3.6, "percent_on_the_guest": 72}}, "0": {"nearest_atoms_Å": {"N": [2.45, 2.45, 3.03, 3.04, 3.05, 3.05], "O": [2.46, 2.52, 2.9], "Si": [2.85, 2.86]}, "largest_move_of_a_host_atom_Å": 0.21, "the_cell's_moment_μB": 0, "highest_filled_orbital": {"eV": 2.22, "percent_on_the_guest": 76}, "lowest_empty_orbital": {"eV": 6.45, "percent_on_the_guest": 25}}}}, "DD-RSH-CAM": {"moments_and_shares": "Hirshfeld's and Voronoi's, in our DFT code", "by_charge": {"+2": {"nearest_atoms_Å": {"N": [2.25, 2.25], "O": [2.31, 2.49, 2.49]}, "largest_move_of_a_host_atom_Å": 0.19, "the_cell's_moment_μB": 2, "moment_on_the_guest_μB": 1.46, "highest_filled_orbital": {"eV": -0.27, "percent_on_the_guest": 0}, "lowest_empty_orbital": {"eV": 3.61, "percent_on_the_guest": 66}}, "+1": {"nearest_atoms_Å": {"O": [2.32, 2.61, 2.88], "N": [2.32, 2.44, 2.53], "Si": [2.72, 2.85]}, "largest_move_of_a_host_atom_Å": 0.16, "the_cell's_moment_μB": 1, "moment_on_the_guest_μB": 0.83, "highest_filled_orbital": {"eV": -0.04, "percent_on_the_guest": 64}, "lowest_empty_orbital": {"eV": 6.16, "percent_on_the_guest": 76}}, "0": {"nearest_atoms_Å": {"N": [2.5, 2.5, 2.98, 2.99, 2.99, 3.0], "O": [2.5, 2.54, 2.88, 3.09], "Si": [2.85, 2.86]}, "largest_move_of_a_host_atom_Å": 0.16, "the_cell's_moment_μB": 0, "highest_filled_orbital": {"eV": 2.13, "percent_on_the_guest": 76}, "lowest_empty_orbital": {"eV": 8.18, "percent_on_the_guest": 21}}, "-4": {"nearest_atoms_Å": {"Si": [2.42, 2.44, 2.46, 2.51, 2.76, 2.92, 2.98], "N": [2.58, 2.59, 2.91, 2.97], "O": [2.69]}, "largest_move_of_a_host_atom_Å": 1.16, "the_cell's_moment_μB": 0, "highest_filled_orbital": {"eV": 3.73, "percent_on_the_guest": 20}, "lowest_empty_orbital": {"eV": 8.47, "percent_on_the_guest": 15}}}}}, "structure": {"host": {"relaxed_in": "r²SCAN", "relaxed_by": "our DFT code", "cell": {"a": 8.885, "b": 5.501, "c": 4.856}, "sites": [["Si", "8b", 0.1768, 0.1507, 0], ["O", "4a", 0, 0.2111, 0.0515], ["N", "8b", 0.2182, 0.1241, 0.6551]], "starting_structure": "a measured one from the Crystallography Open Database"}, "defect_in_r²SCAN": {"supercell_vectors_Å": [[8.885, -5.501, 0.0], [-8.885, -5.501, 0.0], [0.0, -5.501, -9.712]], "the_16_nearest_atoms_from_the_guest_by_charge_Å": {"+2, not settled": [["N", -1.84, -1.04, 0.2], ["N", -1.45, 1.56, 0.21], ["O", 0.45, -2.08, -0.29], ["N", 2.08, 1.4, 0.18], ["O", 0.38, 1.21, 2.31], ["Si", -2.54, 0.39, -0.6], ["Si", -1.19, 1.5, 1.99], ["Si", -1.14, -2.48, -0.6], ["O", 0.35, 1.06, -2.71], ["Si", 1.96, 1.39, 1.94], ["N", -2.18, 0.24, -2.25], ["N", 2.93, -1.26, 0.21], ["Si", 3.23, 0.26, -0.56], ["Si", 2.06, -2.51, -0.56], ["Si", -2.39, -1.28, 1.91], ["N", -2.12, 0.24, 2.65]], "+1": [["O", 0.31, -2.25, -0.2], ["N", -1.65, 1.54, 0.33], ["N", -2.08, -1.18, 0.32], ["N", 2.05, 1.4, 0.3], ["O", 0.25, 1.15, 2.4], ["Si", -2.63, 0.3, -0.46], ["Si", -1.32, 1.42, 2.05], ["O", 0.24, 1.01, -2.64], ["Si", -1.29, -2.52, -0.46], ["Si", 1.83, 1.34, 2.04], ["N", 2.78, -1.3, 0.31], ["N", -2.28, 0.16, -2.13], ["Si", 3.11, 0.22, -0.45], ["Si", 1.91, -2.58, -0.45], ["Si", -1.32, 3.08, -0.45], ["O", 0.26, 3.38, -0.19]], "0": [["O", 0.0, 0.69, -2.36], ["N", -1.96, 1.24, 0.82], ["N", 1.97, 1.24, 0.82], ["O", 0.0, -2.49, 0.3], ["Si", -2.85, -0.02, 0.03], ["Si", 2.86, -0.02, 0.03], ["O", 0.0, 0.82, 2.79], ["N", -2.53, -0.15, -1.66], ["N", 2.54, -0.15, -1.66], ["N", -2.51, -1.54, 0.79], ["N", 2.52, -1.54, 0.79], ["Si", -1.58, 1.07, -2.42], ["Si", 1.59, 1.07, -2.42], ["Si", -1.57, 1.09, 2.49], ["Si", 1.58, 1.09, 2.49], ["O", 0.0, 3.13, 0.34]], "-2": [["Si", 1.3, -1.4, 1.22], ["Si", -1.3, -1.4, 1.22], ["O", 0.0, 2.03, -1.12], ["N", -2.12, -1.74, -0.51], ["N", 2.12, -1.74, -0.51], ["N", 2.53, 1.08, -0.56], ["N", -2.53, 1.08, -0.55], ["O", 0.0, -1.5, 2.41], ["Si", 1.61, 2.32, -1.31], ["Si", -1.61, 2.32, -1.3], ["N", 2.52, -0.29, 1.92], ["N", -2.53, -0.29, 1.92], ["Si", 2.89, -0.47, -1.29], ["Si", -2.89, -0.46, -1.29], ["Si", 2.87, 1.19, 1.14], ["Si", -2.87, 1.19, 1.14]]}}}, "notes": {"on all the methods": ["Charges from +4 to −4 were calculated, in a supercell of 80 atoms whose images lie 10.4 Å apart. There, at one mean-value k-point, away from Γ, VASP relaxed 135 defect structures with PBEsol, and then, with r²SCAN, the best at each charge that the defect held. A relaxation stops, often at its first step in the second functional, once it is predicted to gain under 4 meV more in the first or 8 meV in the second (16 after its first step), and that gain is counted. One that runs out of steps may have up to 50 meV left. The size correction (after Kumagai and Oba) uses a static permittivity of 5.4 to 6.5 by axis. Of the structures in PBEsol, 72 began from random places, at charges of +2, +1, 0, −1, −2 and −4, and one of these came to no usable end. Where PBEsol left other forms near the best there, the lowest few were relaxed in r²SCAN too. Last, eleven in PBEsol began from the best structure of a nearby charge. That stage, with its finds carried to nearby charges, lowered the first supercell's own state by 0.15 eV at −1, 0.27 eV at −2 and 0.33 eV at −3.", "Only its likeliest places and some random ones were calculated, so a lower one may have been missed.", "A guest that takes a host atom's site, and leaves that atom between the others, can count as this defect too, but the search often misses such forms. The values aren't compared with those of the two as separate defects, which may cost less.", "Only the nearest neighbours are listed, so longer bonds may be left out.", "Every value leaves out spin–orbit coupling, which in r²SCAN hardly changes the host's gap.", "The host was relaxed with its symmetry kept. On a coarser k-mesh that both codes took, VASP's gap with the supercell's PAW files differs from our DFT code's in HSE06 by +0.005 eV (+0.1%), and in DD-RSH-CAM by +0.015 eV (+0.2%).", "DD-RSH-CAM's share of exact exchange comes from the electronic permittivity in r²SCAN, and wasn't made self-consistent. Fitted to the screening in the random-phase approximation on r²SCAN's bands, its inverse range is 1.41 Å⁻¹.", "The search can still miss a lower structure. In 91 settled defects of a random sample, twelve further random starting structures at each charge that they held lowered the least energy at some Fermi level by over 0.1 eV in 11, in r²SCAN's first supercell. The median of those falls was 0.4 eV (17% of the gap), and the largest 1.9 eV. Counting unstable charges too, 27 of 424 states fell by over 0.1 eV. This record's values include no such further random structures.", "At a charge of −1, −2 and −3, the stage with random starts replaced the search's earlier state, for a gain of under 0.5 eV. That earlier state didn't go on to any larger supercell or hybrid, where it could be the lower. ", "To scale any error here, 0.1 eV is 1.5% of this crystal's gap in HSE06. The tests and other runs of ours that the methods' notes cite mostly used earlier builds of the programs."], "on r²SCAN": ["Aligned by the mean electrostatic potential, HSE06's valence-band top lies 0.72 eV below r²SCAN's, and its conduction-band bottom 0.27 eV above r²SCAN's, whose gap is 5.63 eV with the supercell's settings. Unless it is said below, a deep level stays put while those edges move, so its depth changes by that edge's shift.", "With r²SCAN, VASP also relaxed the states that are stable or nearly so in a larger supercell, of 160 atoms whose images lie 13.2 Å apart, and corrected them likewise. That changed their energies by −0.02 eV at +2, 0.00 eV at +1, 0.00 eV at 0, +0.03 eV at −1, +0.10 eV at −2 and +0.28 eV at −4. The results include those changes, while the structures and the relaxation that follows a capture are the first cell's. Any other charge takes the change of the nearest one that was repeated. Counting from the valence-band top, the first cell alone gave (+2/+1) at 0.66 eV; (+1/0) at 2.55 eV; (0/−2) at 5.21 eV.", "The level (0/−2) takes more than one electron at once (negative U), and there the charge −1 lies 0.23 eV higher.", "At a charge of +2, it has 3 N at 2.12 to 2.51 Å and 1 O at 2.15 Å. At a charge of 0, it has 3 O at 2.46 to 2.90 Å, 5 N at 2.46 to 3.05 Å and 2 Si at 2.86 Å.", "At a charge of −4 it or the atoms near it can rearrange, but the best such structure that was found misses being stable by 0.36 eV where it comes nearest: it has 6 Si at 2.42 to 2.90 Å, 2 N at 2.54 Å and 1 O at 2.70 Å, and one Si atom has moved 1.2 Å towards it.", "From its element at 0 K, whatever else that would form, it costs 0.25 eV less.", "Of that relaxation, 0.29 eV is the correction for the cell's size, mostly for the ions' polarisation beyond it. The motion and its forces are only those within the cell. By the forces that set off that motion, the phonons' mean energy is 67 meV. That makes the band 0.66 eV wide at half its height in the cold, and 0.71 eV at 300 K. The two states' parabolas cross 1.8 eV up, which is the classical barrier to capture without light. Any error in HSE06's gap passes into these energies. Stiff modes rule the phonons' mean energy, and far softer ones the atoms' motion, so that Huang–Rhys factor can't be trusted. This isn't the light of a transition within Pd's own d or f shells, which wasn't calculated. The electron is taken from its band's edge, though by this method it first traps itself in this crystal, by perhaps 0.17 eV, which would lower the zero-phonon line by as much. In our tests of an earlier version of this method in GaN, emission peaks were 0.15 to 0.9 eV too low, or 4 to 26% of its gap.", "Where Pd has a partly filled d or f shell, its levels are less sure, since r²SCAN misplaces such a shell. The spin isn't settled, since in the first supercell, with two unpaired electrons the charge of +2 lies only about 0.13 eV higher than with none.", "N₂ and O₂ are taken as no richer than at 1000 K and 1 bar, and all else is at 0 K. With the Fermi level less than 0.01 eV above the valence-band top its energy is below zero, so it would form until it had pushed the Fermi level back.", "The size correction reaches 2.8 eV in the first supercell, so the energy at a charge of +2, −3 and −4 is less sure. The level (+2/+1) lies inside r²SCAN's own valence band, and would leave the gap if it moved with that edge to HSE06's. HSE06 often makes so wide a gap too narrow, by a few tenths of an eV or, in the widest, by over 2 eV, so levels may lie further from one edge or both than is given, and one just inside the true gap may be missed. The edges' error also passes into the formation energies of charged states, and of those with a shallow or localised carrier.", "The search was cut short on the side of more negative charges, so one that isn't counted may be stable near the conduction band.", "The chemical potentials rest on energies at 0 K in r²SCAN, by our DFT code, of the elements, the host and any competing phases, each relaxed within its symmetry and searched for lower magnetic states in small cells. Those phases were picked from lists of known and predicted crystals by earlier calculations and learned potentials' estimates, so one may have been missed. Unmeasured cells that seem to be only the host with a little of the guest weren't counted."], "on HSE06": ["Our DFT code then relaxed the perfect cell and nine of the defect's structures in HSE06, on the same lattice. The perfect cell's atoms hardly moved. The valence-band top and the gap of 6.60 eV are HSE06's by our DFT code for the crystal's own cell, whose atoms were relaxed likewise, but on a k-mesh and with its symmetry kept. That narrowed the gap by 0.02 eV.", "At each structure's end our DFT code searched for a lower electronic state, with the net spin free. The atoms were held in that search, so it can miss a state that is lower only once they have moved. For the states that count it found none more than 0.03 eV lower.", "At a charge of +2 the defect was also relaxed from the structure and spin that it has in DD-RSH-CAM, which gave no clearly lower state that it holds tightly.", "With r²SCAN, VASP also relaxed the states that are stable or nearly so in a larger supercell, of 160 atoms whose images lie 13.2 Å apart, and corrected them likewise. That changed their energies by −0.02 eV at +2, 0.00 eV at +1, 0.00 eV at 0, +0.03 eV at −1, +0.10 eV at −2 and +0.28 eV at −4. HSE06 wasn't run in that cell, and its energies at those charges are given the same changes. Any other charge takes the change of the nearest one that was repeated.", "As the Fermi level rises through the gap, the defect's charge goes from +2 to +1, then 0, then −2. (+2/+1) lies 0.45 eV above the valence-band top and 6.14 eV below the conduction-band bottom. (+1/0) lies 2.50 eV above the valence-band top and 4.10 eV below the conduction-band bottom. (0/−2) lies 5.31 eV above the valence-band top and 1.28 eV below the conduction-band bottom. It takes more than one electron at once (negative U), and there the charge −1 lies 0.34 eV higher.", "Counting from the valence-band top, the study from r²SCAN's energies, in HSE06's gap of 6.62 eV on r²SCAN's structure, has (+2/+1) at 0.68 eV; (+1/0) at 2.55 eV; (0/−2) at 5.27 eV.", "At a charge of +2, it has 2 N at 2.07 to 2.11 Å and 1 O at 2.14 Å. At a charge of 0, it has 2 N at 2.45 Å, 3 O at 2.46 to 2.90 Å and 2 Si at 2.86 Å.", "At a charge of −4 it can rearrange, but the best such structure that was found misses being stable by 0.20 eV where it comes nearest: it has 6 Si at 2.42 to 2.90 Å, 2 N at 2.53 Å and 1 O at 2.72 Å, and one Si atom has moved 1.2 Å towards it.", "The defect's own relaxation in HSE06 gained 0.02 eV at +2, 0.01 eV at +1, 0.01 eV at 0, 0.01 eV at −1, 0.01 eV at −2, 0.01 eV at −3 and 0.03 eV at −4.", "At a charge of +1 the defect can capture an electron from the conduction-band bottom, which frees 4.10 eV. The atoms then move, by 6.3 amu^½ Å in mass-weighted distance, and give 1.16 eV to phonons, so the emission peaks at 2.95 eV. Of that relaxation, 0.29 eV is the correction for the cell's size, mostly for the ions' polarisation beyond it. The motion and its forces are only those within the cell. By the forces that set off that motion, the phonons' mean energy is 68 meV. That makes the band 0.66 eV wide at half its height in the cold, and 0.71 eV at 300 K. The two states' parabolas cross 1.9 eV up, which is the classical barrier to capture without light. Any error in HSE06's gap passes into these energies. Stiff modes rule the phonons' mean energy, and far softer ones the atoms' motion, so that Huang–Rhys factor can't be trusted. This isn't the light of a transition within Pd's own d or f shells, which wasn't calculated. This hybrid's light, as it's calculated here, wasn't checked against measurement.", "Where Pd has a partly filled d or f shell, its levels are less sure, since its starting structures and spins come from semilocal functionals, and a hybrid too can misplace such a shell.", "HSE06 often makes so wide a gap too narrow, by a few tenths of an eV or, in the widest, by over 2 eV, so levels may lie further from one edge or both than is given, and one just inside the true gap may be missed.", "The search was cut short on the side of more negative charges, so one that isn't counted may be stable near the conduction band."], "on DD-RSH-CAM": ["Our DFT code then relaxed the perfect cell and eight of the defect's structures in DD-RSH-CAM, on the same lattice. The perfect cell's atoms moved by up to 0.09 Å, which gained 0.27 eV, and the defect's structures were given the same moves beforehand. The valence-band top and the gap of 8.13 eV are DD-RSH-CAM's by our DFT code for the crystal's own cell, whose atoms were relaxed likewise, but on a k-mesh and with its symmetry kept. That narrowed the gap by 0.09 eV. DD-RSH-CAM's share of exact exchange falls from 100% at short range to 31% at long range, which is the inverse of the crystal's electronic permittivity, and is half way between at 0.3 Å.", "At each structure's end our DFT code searched for a lower electronic state, with the net spin free. The atoms were held in that search, so it can miss a state that is lower only once they have moved. For the states that count it found none more than 0.03 eV lower.", "With r²SCAN, VASP also relaxed the states that are stable or nearly so in a larger supercell, of 160 atoms whose images lie 13.2 Å apart, and corrected them likewise. That changed their energies by −0.02 eV at +2, 0.00 eV at +1, 0.00 eV at 0, +0.03 eV at −1, +0.10 eV at −2 and +0.28 eV at −4. DD-RSH-CAM wasn't run in that cell, and its energies at those charges are given the same changes. Any other charge takes the change of the nearest one that was repeated.", "It takes more than one electron at once (negative U), and there the charge −1 lies 0.46 eV higher. (−2/−4) lies 7.91 eV above the valence-band top and 0.22 eV below the conduction-band bottom. It takes more than one electron at once (negative U), and there the charge −3 lies 0.59 eV higher.", "Counting from the valence-band top, the study from r²SCAN's energies, in HSE06's gap of 6.6 eV, has (+2/+1) at 0.68 eV; (+1/0) at 2.55 eV; (0/−2) at 5.27 eV.", "At a charge of +2, with two unpaired electrons and 73% of the atoms' spin on one Pd, it has 2 N at 2.25 Å and 3 O at 2.31 to 2.49 Å. At a charge of 0, it has 3 O at 2.50 to 2.88 Å, 6 N at 2.50 to 3.00 Å and 2 Si at 2.85 Å. At a charge of −4, it has 6 Si at 2.42 to 2.92 Å, 3 N at 2.58 to 2.91 Å and 1 O at 2.69 Å, and one Si atom has moved 1.2 Å towards it.", "The defect's own relaxation in DD-RSH-CAM gained 0.07 eV at +2, 0.05 eV at +1, 0.03 eV at 0, 0.07 eV at −1, 0.05 eV at −2, 0.09 eV at −3 and 0.17 eV at −4.", "At a charge of +1 the defect can capture an electron from the conduction-band bottom, which frees 4.37 eV. The atoms then move, by 5.9 amu^½ Å in mass-weighted distance, and give 1.11 eV to phonons, so the emission peaks at 3.26 eV. Of that relaxation, 0.30 eV is the correction for the cell's size, mostly for the ions' polarisation beyond it. The motion and its forces are only those within the cell. By the forces that set off that motion, the phonons' mean energy is 73 meV. That makes the band 0.67 eV wide at half its height in the cold, and 0.71 eV at 300 K. The two states' parabolas cross 2.4 eV up, which is the classical barrier to capture without light. Any error in DD-RSH-CAM's gap passes into these energies. Stiff modes rule the phonons' mean energy, and far softer ones the atoms' motion, so that Huang–Rhys factor can't be trusted. This isn't the light of a transition within Pd's own d or f shells, which wasn't calculated. This hybrid's light, as it's calculated here, wasn't checked against measurement.", "Where Pd has a partly filled d or f shell, its levels are less sure, since its starting structures and spins come from semilocal functionals, and a hybrid too can misplace such a shell. That near the conduction-band bottom, and at so high a charge, (−2/−4) may not lie in the gap at all, given the error of the correction for the cell's size. The search stops at a charge of −4, though the defect may have room for more electrons. So a level may be missing where the Fermi level is high.", "In the study in r²SCAN, the last electron at a charge of −4 is bound hardly more deeply, if at all, than one that traps itself in the perfect crystal, which gains perhaps 0.17 eV with its self-interaction avoided. So it may belong or pass to the host, and that charge may not be stable. In our tests on oxides of Zn, Cd or main-group metals, DD-RSH-CAM's gap was usually wider than the measured one, in nine of them by 0.7 eV on average. So this gap may be too wide, and levels may lie nearer one edge or both than is given."]}, "run_times": ["HSE06 single point, with a search for lower states, in our DFT code (80 atoms): 199 s on 8 vCPUs (AMD EPYC).", "HSE06 relaxation, with a search for lower states, in our DFT code, 2 runs (80 to 81 atoms): 94 to 257 s each on 8 vCPUs (AMD EPYC).", "HSE06 band edges of the host in our DFT code (10 atoms): 11 s on 16 vCPUs (AMD EPYC).", "HSE06 relaxation of the host's own cell in our DFT code (10 atoms): 100 s on 8 vCPUs (Intel Xeon).", "HSE06 band edges of the host in our DFT code (10 atoms): 27 s on 8 vCPUs (Intel Xeon).", "HSE06 relaxation, with a search for lower states, in our DFT code, 9 runs (81 atoms): 13 to 25 s each on one H200.", "DD-RSH-CAM single point, with a search for lower states, in our DFT code (80 atoms): 254 s on 8 vCPUs (AMD EPYC).", "DD-RSH-CAM relaxation, with a search for lower states, in our DFT code, 2 runs (80 to 81 atoms): 207 to 365 s each on 8 vCPUs (AMD EPYC).", "DD-RSH-CAM band edges of the host in our DFT code (10 atoms): 16 s on 16 vCPUs (AMD EPYC).", "DD-RSH-CAM relaxation of the host's own cell in our DFT code (10 atoms): 52 s on 8 vCPUs (AMD EPYC).", "DD-RSH-CAM band edges of the host in our DFT code (10 atoms): 79 s on 8 vCPUs (Intel Xeon).", "DD-RSH-CAM relaxation, with a search for lower states, in our DFT code, 8 runs (81 atoms): 23 to 53 s each on one H200.", "HSE06 single point, with a search for lower states, in our DFT code (81 atoms): 9 s on one H200.", "DD-RSH-CAM single point, with a search for lower states, in our DFT code (81 atoms): 12 s on one H200.", "HSE06 single point of a reference in our DFT code (1 atoms): 21 s on 8 vCPUs (AMD EPYC).", "r²SCAN single point, with a search for lower states, in our DFT code, 5 runs (80 to 81 atoms): 37 to 60 s each on 8 vCPUs (AMD EPYC).", "r²SCAN single point of a reference in our DFT code (1 atoms): 3 s on 8 vCPUs (AMD EPYC).", "G₀W₀ of the host in our DFT code (10 atoms): 10 s on 16 vCPUs (AMD EPYC).", "G₀W₀ of a doped supercell in our DFT code, 3 runs (81 atoms): 47 to 114 s each on 16 vCPUs (AMD EPYC, Intel Xeon)."]}